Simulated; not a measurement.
{"material": "amorphous In₀.₆Ga₀.₄O₁.₅ on GaN", "family": "amorphous insulators on GaN and silicon carbide", "design": {"channel": "GaN", "host": "In", "guest": "Ga", "share": 0.4, "nitrogen": 0}, "what": "one periodic stack of amorphous In₀.₆Ga₀.₄O₁.₅ and GaN(0001), with two interfaces", "formula": "Ga140In30H18N120O84", "method": "Quenched from the melt with the learned potential PET-MAD, and partly relaxed in r²SCAN with the channel's inner planes held. The barriers use this stack's line-up, HSE06 edges for the channel, and dielectric-dependent PBE0 edges for the vibrating glass. The channel is two mirrored halves, whose backs are capped with hydrogen and face each other across a gap.", "check_against_measurements": {"summary": "Barriers for holes were compared with 18 photoemission values from three groups, mostly of simple oxides on GaN. A change of insulator within one group's values was 0.63 eV off, against 1.03 eV for predicting no change, but among the metal oxides alone it was hardly better than predicting no change. Barriers for electrons failed the same check (1.6 eV off, no better than no change), and oxynitrides, the interface's own dipole and the other properties are unchecked.", "properties": {"barrier for holes": {"bar": "missed, with an error in a change of 0.63 eV, where 0.5 was allowed and predicting no change gives 1.03", "least_change_taken_as_resolved": "0.65 eV"}}, "failed": {"barrier for electrons": "an error in a change of 1.63 eV, against a bar of 0.50 and 1.60 for predicting no change"}}, "known_limit": "Against 12 measured cases on GaN and SiC, ten of this method's conduction edges were within about 0.8 eV, as often high as low. MgO's was about 3 eV too low, and that of an oxide of Al and Ti 1.5 eV too high. So a change in the barrier for electrons between insulators was no better than predicting none.", "caveats": ["By our own rule, a cell is partly crystallised if its cations' strongest Bragg peak is over half a perfect crystal's. Glassy ones have 0.15 to 0.4 of it, and some lie between.", "The hybrid's gaps of these glasses can miss those of real films by about 2 eV either way. Silica's is 9.9 eV against a measured 8.9 (Afanas'ev and Stesmans, 2000), and MgO's barriers on GaN are 2.3 eV for holes and 0.1 for electrons, against a measured 1.2 and 2.8 (Supardan and colleagues, 2019)."], "quench_ps": 13.8, "partly_crystallised": false, "strongest_bragg_peak_of_the_cations": 0.218, "barriers_ev": {"electrons": -0.995, "holes": 1.012}, "r2scan_gap_at_one_k_point_ev": 1.696, "largest_force_left_ev_angstrom": 0.039, "structure_from_learned_potential": {"lattice_angstrom": [[9.567, 5.524, 0.0], [-9.567, 5.524, 0.0], [0.0, 0.0, 46.64]], "sites_fractional": [["Ga", 0.9988, 0.5, 0.6018], ["Ga", 0.1698, 0.8357, 0.6012], ["Ga", 0.0013, 0.9998, 0.6003], ["Ga", 0.1679, 0.338, 0.6021], ["Ga", 0.3349, 0.6718, 0.601], ["Ga", 0.3356, 0.1697, 0.6014], ["Ga", 0.5014, 0.5047, 0.6025], ["Ga", 0.6722, 0.8382, 0.6017], ["Ga", 0.4993, 0.0041, 0.6032], ["Ga", 0.6651, 0.3338, 0.6017], ["Ga", 0.8328, 0.6668, 0.6004], ["Ga", 0.8354, 0.1667, 0.6019], ["N", 0.1657, 0.6675, 0.5878], ["N", 0.3333, 0.0024, 0.5873], ["N", 0.1677, 0.1694, 0.5884], ["N", 0.3349, 0.5042, 0.5879], ["N", 0.5037, 0.8391, 0.5885], ["N", 0.501, 0.3374, 0.5879], ["N", 0.6686, 0.6707, 0.5873], ["N", 0.8369, 0.0027, 0.5873], ["N", 0.6677, 0.1677, 0.5886], ["N", 0.8321, 0.4991, 0.5877], ["N", 0.002, 0.8334, 0.5875], ["N", 0.0001, 0.3338, 0.5877], ["Ga", 0.1663, 0.6665, 0.546], ["Ga", 0.3335, 0.0004, 0.546], ["Ga", 0.1671, 0.1674, 0.5463], ["Ga", 0.3338, 0.5005, 0.5463], ["Ga", 0.5008, 0.8346, 0.5465], ["Ga", 0.5003, 0.3343, 0.5462], ["Ga", 0.6666, 0.6671, 0.546], ["Ga", 0.8335, 0.0003, 0.5458], ["Ga", 0.6666, 0.1665, 0.5465], ["Ga", 0.8332, 0.4995, 0.546], ["Ga", 0.0004, 0.8332, 0.5458], ["Ga", 0.0001, 0.3332, 0.5462], ["N", 0.0, 0.5, 0.5322], ["N", 0.1667, 0.8333, 0.5322], ["N", 0.0, 0.0, 0.5322], ["N", 0.1667, 0.3333, 0.5322], ["N", 0.3333, 0.6667, 0.5322], ["N", 0.3333, 0.1667, 0.5322], ["N", 0.5, 0.5, 0.5322], ["N", 0.6667, 0.8333, 0.5322], ["N", 0.5, 0.0, 0.5322], ["N", 0.6667, 0.3333, 0.5322], ["N", 0.8333, 0.6667, 0.5322], ["N", 0.8333, 0.1667, 0.5322], ["Ga", 0.0, 0.5, 0.4902], ["Ga", 0.1667, 0.8333, 0.4902], ["Ga", 0.0, 0.0, 0.4902], ["Ga", 0.1667, 0.3333, 0.4902], ["Ga", 0.3333, 0.6667, 0.4902], ["Ga", 0.3333, 0.1667, 0.4902], ["Ga", 0.5, 0.5, 0.4902], ["Ga", 0.6667, 0.8333, 0.4902], ["Ga", 0.5, 0.0, 0.4902], ["Ga", 0.6667, 0.3333, 0.4902], ["Ga", 0.8333, 0.6667, 0.4902], ["Ga", 0.8333, 0.1667, 0.4902], ["N", 0.1667, 0.6667, 0.4765], ["N", 0.3333, 1.0, 0.4765], ["N", 0.1667, 0.1667, 0.4765], ["N", 0.3333, 0.5, 0.4765], ["N", 0.5, 0.8333, 0.4765], ["N", 0.5, 0.3333, 0.4765], ["N", 0.6667, 0.6667, 0.4765], ["N", 0.8333, 1.0, 0.4765], ["N", 0.6667, 0.1667, 0.4765], ["N", 0.8333, 0.5, 0.4765], ["N", 0.0, 0.8333, 0.4765], ["N", 1.0, 0.3333, 0.4765], ["Ga", 0.1667, 0.6667, 0.4345], ["Ga", 0.3333, 1.0, 0.4345], ["Ga", 0.1667, 0.1667, 0.4345], ["Ga", 0.3333, 0.5, 0.4345], ["Ga", 0.5, 0.8333, 0.4345], ["Ga", 0.5, 0.3333, 0.4345], ["Ga", 0.6667, 0.6667, 0.4345], ["Ga", 0.8333, 1.0, 0.4345], ["Ga", 0.6667, 0.1667, 0.4345], ["Ga", 0.8333, 0.5, 0.4345], ["Ga", 0.0, 0.8333, 0.4345], ["Ga", 1.0, 0.3333, 0.4345], ["N", 0.0, 0.5, 0.4208], ["N", 0.1667, 0.8333, 0.4208], ["N", 0.0, 0.0, 0.4208], ["N", 0.1667, 0.3333, 0.4208], ["N", 0.3333, 0.6667, 0.4208], ["N", 0.3333, 0.1667, 0.4208], ["N", 0.5, 0.5, 0.4208], ["N", 0.6667, 0.8333, 0.4208], ["N", 0.5, 0.0, 0.4208], ["N", 0.6667, 0.3333, 0.4208], ["N", 0.8333, 0.6667, 0.4208], ["N", 0.8333, 0.1667, 0.4208], ["Ga", 0.0, 0.5, 0.3788], ["Ga", 0.1667, 0.8333, 0.3788], ["Ga", 0.0, 0.0, 0.3788], ["Ga", 0.1667, 0.3333, 0.3788], ["Ga", 0.3333, 0.6667, 0.3788], ["Ga", 0.3333, 0.1667, 0.3788], ["Ga", 0.5, 0.5, 0.3788], ["Ga", 0.6667, 0.8333, 0.3788], ["Ga", 0.5, 0.0, 0.3788], ["Ga", 0.6667, 0.3333, 0.3788], ["Ga", 0.8333, 0.6667, 0.3788], ["Ga", 0.8333, 0.1667, 0.3788], ["N", 0.1667, 0.6667, 0.3651], ["N", 0.3333, 1.0, 0.3651], ["N", 0.1667, 0.1667, 0.3651], ["N", 0.3333, 0.5, 0.3651], ["N", 0.5, 0.8333, 0.3651], ["N", 0.5, 0.3333, 0.3651], ["N", 0.6667, 0.6667, 0.3651], ["N", 0.8333, 1.0, 0.3651], ["N", 0.6667, 0.1667, 0.3651], ["N", 0.8333, 0.5, 0.3651], ["N", 0.0, 0.8333, 0.3651], ["N", 1.0, 0.3333, 0.3651], ["H", 0.3333, 1.0, 0.3432], ["H", 0.1667, 0.1667, 0.3432], ["H", 0.3333, 0.5, 0.3432], ["H", 0.5, 0.8333, 0.3432], ["H", 0.6667, 0.6667, 0.3432], ["H", 0.6667, 0.1667, 0.3432], ["H", 0.8333, 0.5, 0.3432], ["H", 0.0, 0.8333, 0.3432], ["H", 1.0, 0.3333, 0.3432], ["Ga", 0.9988, 0.498, 0.0001], ["Ga", 0.1652, 0.8287, 0.0005], ["Ga", 0.9986, 0.9967, 0.0009], ["Ga", 0.167, 0.3321, 0.0008], ["Ga", 0.3349, 0.6683, 0.9989], ["Ga", 0.3317, 0.1607, 0.002], ["Ga", 0.4997, 0.4983, 0.0017], ["Ga", 0.6651, 0.8317, 0.0002], ["Ga", 0.5024, 0.9989, 0.9991], ["Ga", 0.6679, 0.3307, 0.9997], ["Ga", 0.834, 0.6627, 0.9998], ["Ga", 0.8323, 0.164, 1.0], ["N", 0.1661, 0.6635, 0.0136], ["N", 0.3341, 0.995, 0.0138], ["N", 0.1656, 0.1645, 0.0145], ["N", 0.3327, 0.5009, 0.0138], ["N", 0.5004, 0.8327, 0.0139], ["N", 0.4997, 0.3295, 0.0137], ["N", 0.6675, 0.666, 0.0138], ["N", 0.8326, 0.9979, 0.0137], ["N", 0.667, 0.1645, 0.014], ["N", 0.8329, 0.4967, 0.0143], ["N", 0.9992, 0.8304, 0.0141], ["N", 0.9992, 0.331, 0.0135], ["Ga", 0.1668, 0.6661, 0.0554], ["Ga", 0.3339, 0.9989, 0.0556], ["Ga", 0.1663, 0.1664, 0.056], ["Ga", 0.3332, 0.5008, 0.0556], ["Ga", 0.4999, 0.8333, 0.0554], ["Ga", 0.5006, 0.3329, 0.0557], ["Ga", 0.6674, 0.6671, 0.0555], ["Ga", 0.8331, 0.9998, 0.0556], ["Ga", 0.6666, 0.1663, 0.0554], ["Ga", 0.8333, 0.4996, 0.0556], ["Ga", 0.9998, 0.8326, 0.0557], ["Ga", 0.9996, 0.3331, 0.0554], ["N", 0.0, 0.5, 0.0694], ["N", 0.1667, 0.8333, 0.0694], ["N", 0.0, 0.0, 0.0694], ["N", 0.1667, 0.3333, 0.0694], ["N", 0.3333, 0.6667, 0.0694], ["N", 0.3333, 0.1667, 0.0694], ["N", 0.5, 0.5, 0.0694], ["N", 0.6667, 0.8333, 0.0694], ["N", 0.5, 0.0, 0.0694], ["N", 0.6667, 0.3333, 0.0694], ["N", 0.8333, 0.6667, 0.0694], ["N", 0.8333, 0.1667, 0.0694], ["Ga", 0.0, 0.5, 0.1114], ["Ga", 0.1667, 0.8333, 0.1114], ["Ga", 0.0, 0.0, 0.1114], ["Ga", 0.1667, 0.3333, 0.1114], ["Ga", 0.3333, 0.6667, 0.1114], ["Ga", 0.3333, 0.1667, 0.1114], ["Ga", 0.5, 0.5, 0.1114], ["Ga", 0.6667, 0.8333, 0.1114], ["Ga", 0.5, 0.0, 0.1114], ["Ga", 0.6667, 0.3333, 0.1114], ["Ga", 0.8333, 0.6667, 0.1114], ["Ga", 0.8333, 0.1667, 0.1114], ["N", 0.1667, 0.6667, 0.1251], ["N", 0.3333, 1.0, 0.1251], ["N", 0.1667, 0.1667, 0.1251], ["N", 0.3333, 0.5, 0.1251], ["N", 0.5, 0.8333, 0.1251], ["N", 0.5, 0.3333, 0.1251], ["N", 0.6667, 0.6667, 0.1251], ["N", 0.8333, 1.0, 0.1251], ["N", 0.6667, 0.1667, 0.1251], ["N", 0.8333, 0.5, 0.1251], ["N", 0.0, 0.8333, 0.1251], ["N", 1.0, 0.3333, 0.1251], ["Ga", 0.1667, 0.6667, 0.1671], ["Ga", 0.3333, 1.0, 0.1671], ["Ga", 0.1667, 0.1667, 0.1671], ["Ga", 0.3333, 0.5, 0.1671], ["Ga", 0.5, 0.8333, 0.1671], ["Ga", 0.5, 0.3333, 0.1671], ["Ga", 0.6667, 0.6667, 0.1671], ["Ga", 0.8333, 1.0, 0.1671], ["Ga", 0.6667, 0.1667, 0.1671], ["Ga", 0.8333, 0.5, 0.1671], ["Ga", 0.0, 0.8333, 0.1671], ["Ga", 1.0, 0.3333, 0.1671], ["N", 0.0, 0.5, 0.1808], ["N", 0.1667, 0.8333, 0.1808], ["N", 0.0, 0.0, 0.1808], ["N", 0.1667, 0.3333, 0.1808], ["N", 0.3333, 0.6667, 0.1808], ["N", 0.3333, 0.1667, 0.1808], ["N", 0.5, 0.5, 0.1808], ["N", 0.6667, 0.8333, 0.1808], ["N", 0.5, 0.0, 0.1808], ["N", 0.6667, 0.3333, 0.1808], ["N", 0.8333, 0.6667, 0.1808], ["N", 0.8333, 0.1667, 0.1808], ["Ga", 0.0, 0.5, 0.2227], ["Ga", 0.1667, 0.8333, 0.2227], ["Ga", 0.0, 0.0, 0.2227], ["Ga", 0.1667, 0.3333, 0.2227], ["Ga", 0.3333, 0.6667, 0.2227], ["Ga", 0.3333, 0.1667, 0.2227], ["Ga", 0.5, 0.5, 0.2227], ["Ga", 0.6667, 0.8333, 0.2227], ["Ga", 0.5, 0.0, 0.2227], ["Ga", 0.6667, 0.3333, 0.2227], ["Ga", 0.8333, 0.6667, 0.2227], ["Ga", 0.8333, 0.1667, 0.2227], ["N", 0.1667, 0.6667, 0.2365], ["N", 0.3333, 1.0, 0.2365], ["N", 0.1667, 0.1667, 0.2365], ["N", 0.3333, 0.5, 0.2365], ["N", 0.5, 0.8333, 0.2365], ["N", 0.5, 0.3333, 0.2365], ["N", 0.6667, 0.6667, 0.2365], ["N", 0.8333, 1.0, 0.2365], ["N", 0.6667, 0.1667, 0.2365], ["N", 0.8333, 0.5, 0.2365], ["N", 0.0, 0.8333, 0.2365], ["N", 1.0, 0.3333, 0.2365], ["H", 0.3333, 1.0, 0.2583], ["H", 0.1667, 0.1667, 0.2583], ["H", 0.3333, 0.5, 0.2583], ["H", 0.5, 0.8333, 0.2583], ["H", 0.6667, 0.6667, 0.2583], ["H", 0.6667, 0.1667, 0.2583], ["H", 0.8333, 0.5, 0.2583], ["H", 0.0, 0.8333, 0.2583], ["H", 1.0, 0.3333, 0.2583], ["In", 0.8345, 0.3191, 0.6643], ["In", 0.9925, 0.5398, 0.7181], ["Ga", 0.9199, 0.2249, 0.8327], ["O", 0.4913, 0.2548, 0.7462], ["O", 0.1795, 0.3478, 0.6414], ["O", 0.0178, 0.3777, 0.6953], ["O", 0.8088, 0.4634, 0.6937], ["O", 0.5091, 0.3149, 0.8416], ["O", 0.6791, 0.7443, 0.8031], ["O", 0.9742, 0.6073, 0.9091], ["O", 0.1484, 0.497, 0.9103], ["O", 0.5259, 0.5368, 0.6409], ["O", 0.1698, 0.6761, 0.6917], ["Ga", 0.0011, 0.8219, 0.6561], ["Ga", 0.0023, 0.8452, 0.7298], ["Ga", 0.3497, 0.0046, 0.8977], ["In", 0.1621, 0.7249, 0.7794], ["O", 0.4841, 0.8508, 0.7931], ["O", 0.065, 0.2646, 0.8035], ["O", 0.2489, 0.2877, 0.705], ["In", 0.8502, 0.6666, 0.8835], ["O", 0.9604, 0.8117, 0.6928], ["In", 0.6682, 0.3023, 0.7238], ["In", 0.3792, 0.8418, 0.831], ["In", 0.1646, 0.6763, 0.934], ["O", 0.8165, 0.6332, 0.9612], ["O", 0.2001, 0.0248, 0.9083], ["O", 0.4054, 0.0114, 0.8596], ["In", 0.6384, 0.789, 0.8784], ["O", 0.6455, 0.4719, 0.7933], ["O", 0.9826, 0.8529, 0.8651], ["O", 0.4914, 0.4892, 0.9624], ["O", 0.5484, 0.792, 0.737], ["O", 0.6594, 0.3291, 0.6418], ["Ga", 0.8294, 0.4868, 0.9396], ["In", 0.5142, 0.703, 0.6631], ["In", 0.3413, 0.0542, 0.7337], ["O", 0.9973, 0.9832, 0.6407], ["O", 0.6596, 0.8288, 0.9602], ["O", 0.4958, 0.6895, 0.9133], ["O", 0.2654, 0.9293, 0.809], ["In", 0.6518, 0.6477, 0.9387], ["O", 0.3398, 0.7037, 0.9603], ["O", 0.9965, 0.9848, 0.961], ["O", 0.3915, 0.485, 0.7971], ["O", 0.8375, 0.1541, 0.6417], ["In", 0.5676, 0.3638, 0.8843], ["O", 0.2979, 0.8608, 0.7467], ["O", 0.6488, 0.1709, 0.6878], ["O", 0.4574, 0.8544, 0.6872], ["O", 0.9975, 0.4985, 0.9602], ["Ga", 0.6079, 0.001, 0.7063], ["In", 0.5441, 0.5347, 0.8281], ["O", 0.7708, 0.0708, 0.7864], ["O", 0.8704, 0.0388, 0.8433], ["O", 0.2406, 0.5974, 0.759], ["O", 0.1659, 0.8394, 0.6417], ["O", 0.774, 0.233, 0.8547], ["O", 0.5296, 0.0089, 0.9598], ["O", 0.4813, 0.5031, 0.7448], ["O", 0.5879, 0.0754, 0.7406], ["O", 0.7382, 0.9476, 0.6972], ["In", 0.938, 0.4287, 0.8786], ["O", 0.0612, 0.3666, 0.8563], ["O", 0.3367, 0.6927, 0.6405], ["O", 0.5467, 0.1404, 0.8053], ["O", 0.1388, 0.0145, 0.7436], ["O", 0.65, 0.6164, 0.8655], ["In", 0.8158, 0.6803, 0.7807], ["In", 0.0621, 0.0657, 0.8754], ["In", 0.0106, 0.32, 0.9355], ["In", 0.617, 0.0687, 0.8741], ["O", 0.3082, 0.1396, 0.9623], ["O", 0.8349, 0.1573, 0.9598], ["Ga", 0.3241, 0.8781, 0.6652], ["In", 0.4609, 0.6668, 0.7729], ["In", 0.1894, 0.1875, 0.6639], ["O", 0.3798, 0.363, 0.9005], ["O", 0.886, 0.3426, 0.8057], ["O", 0.6564, 0.996, 0.9139], ["Ga", 0.372, 0.13, 0.8221], ["O", 0.6958, 0.5056, 0.9147], ["O", 0.7929, 0.4768, 0.86], ["O", 0.52, 0.3491, 0.6896], ["O", 0.3433, 0.8463, 0.9127], ["O", 0.6921, 0.8576, 0.6413], ["O", 0.3796, 0.5563, 0.8504], ["Ga", 0.0667, 0.2542, 0.712], ["O", 0.2111, 0.6525, 0.8188], ["O", 0.2005, 0.0962, 0.8424], ["Ga", 0.1498, 0.9821, 0.946], ["In", 0.332, 0.7165, 0.7215], ["O", 0.6242, 0.6398, 0.6935], ["Ga", 0.4651, 0.3719, 0.7716], ["Ga", 0.8448, 0.0082, 0.6618], ["O", 0.324, 0.2127, 0.7903], ["In", 0.3245, 0.5166, 0.8916], ["O", 0.7916, 0.8108, 0.9088], ["Ga", 0.9085, 0.2636, 0.7721], ["Ga", 0.4306, 0.4479, 0.7068], ["In", 0.1158, 0.1357, 0.7771], ["Ga", 0.6944, 0.7856, 0.7191], ["O", 0.0189, 0.2164, 0.7493], ["O", 0.3455, 0.035, 0.6886], ["O", 0.3538, 0.5614, 0.6926], ["O", 0.1708, 0.3297, 0.9612], ["O", 0.977, 0.6925, 0.8049], ["In", 0.3342, 0.3155, 0.9423], ["O", 0.001, 0.1118, 0.6856], ["O", 0.0003, 0.1457, 0.9093], ["In", 0.1767, 0.516, 0.6643], ["O", 0.5344, 0.1673, 0.9058], ["In", 0.7081, 0.3429, 0.8206], ["In", 0.6834, 0.5203, 0.666], ["In", 0.0709, 0.8868, 0.8251], ["Ga", 0.6661, 0.167, 0.938], ["Ga", 0.7988, 0.9401, 0.808], ["O", 0.4699, 0.0182, 0.6415], ["O", 0.152, 0.8297, 0.9608], ["O", 0.8484, 0.6692, 0.6399], ["Ga", 0.5833, 0.0295, 0.7793], ["O", 0.6868, 0.3224, 0.9606], ["O", 0.8301, 0.3193, 0.9169], ["In", 0.2088, 0.4639, 0.8206], ["O", 0.9962, 0.483, 0.6409], ["O", 0.5632, 0.8824, 0.8533], ["O", 0.9947, 0.6861, 0.7474], ["O", 0.8576, 0.3615, 0.7459], ["O", 0.8238, 0.7969, 0.7446], ["In", 0.8371, 0.989, 0.9347], ["Ga", 0.4899, 0.1817, 0.6643], ["O", 0.3453, 0.1856, 0.6409], ["O", 0.9621, 0.9448, 0.7953], ["Ga", 0.4895, 0.8426, 0.9367]]}, "structure_after_r2scan": {"lattice_angstrom": [[9.567, 5.524, 0.0], [-9.567, 5.524, 0.0], [0.0, 0.0, 46.64]], "sites_fractional": [["Ga", 0.0005, 0.5001, 0.6016], ["Ga", 0.1713, 0.8361, 0.601], ["Ga", 0.0028, 0.0002, 0.6001], ["Ga", 0.1699, 0.3383, 0.6021], ["Ga", 0.3365, 0.6722, 0.6009], ["Ga", 0.3371, 0.1704, 0.6011], ["Ga", 0.5035, 0.5056, 0.6023], ["Ga", 0.6739, 0.8387, 0.6015], ["Ga", 0.5011, 0.005, 0.6027], ["Ga", 0.667, 0.3345, 0.6015], ["Ga", 0.8346, 0.6672, 0.6004], ["Ga", 0.8372, 0.1673, 0.6017], ["N", 0.1673, 0.668, 0.5879], ["N", 0.3348, 0.0029, 0.5873], ["N", 0.1691, 0.1698, 0.5883], ["N", 0.3366, 0.5047, 0.5879], ["N", 0.5054, 0.8398, 0.5885], ["N", 0.5029, 0.3381, 0.5878], ["N", 0.6708, 0.6715, 0.5873], ["N", 0.8385, 0.0033, 0.5873], ["N", 0.6697, 0.1685, 0.5885], ["N", 0.8339, 0.4998, 0.5877], ["N", 0.0036, 0.8339, 0.5875], ["N", 0.0021, 0.3342, 0.5877], ["Ga", 0.1665, 0.6666, 0.546], ["Ga", 0.3337, 0.0004, 0.5459], ["Ga", 0.1672, 0.1676, 0.5462], ["Ga", 0.3339, 0.5005, 0.5462], ["Ga", 0.501, 0.8347, 0.5464], ["Ga", 0.5007, 0.3345, 0.5461], ["Ga", 0.6669, 0.6672, 0.5459], ["Ga", 0.8337, 0.0005, 0.5457], ["Ga", 0.6669, 0.1667, 0.5464], ["Ga", 0.8334, 0.4996, 0.546], ["Ga", 0.0006, 0.8332, 0.5457], ["Ga", 0.0004, 0.3333, 0.5461], ["N", 0.0, 0.5, 0.5322], ["N", 0.1667, 0.8333, 0.5322], ["N", 0.0, 0.0, 0.5322], ["N", 0.1667, 0.3333, 0.5322], ["N", 0.3333, 0.6667, 0.5322], ["N", 0.3333, 0.1667, 0.5322], ["N", 0.5, 0.5, 0.5322], ["N", 0.6667, 0.8333, 0.5322], ["N", 0.5, 0.0, 0.5322], ["N", 0.6667, 0.3333, 0.5322], ["N", 0.8333, 0.6667, 0.5322], ["N", 0.8333, 0.1667, 0.5322], ["Ga", 0.0, 0.5, 0.4902], ["Ga", 0.1667, 0.8333, 0.4902], ["Ga", 0.0, 0.0, 0.4902], ["Ga", 0.1667, 0.3333, 0.4902], ["Ga", 0.3333, 0.6667, 0.4902], ["Ga", 0.3333, 0.1667, 0.4902], ["Ga", 0.5, 0.5, 0.4902], ["Ga", 0.6667, 0.8333, 0.4902], ["Ga", 0.5, 0.0, 0.4902], ["Ga", 0.6667, 0.3333, 0.4902], ["Ga", 0.8333, 0.6667, 0.4902], ["Ga", 0.8333, 0.1667, 0.4902], ["N", 0.1667, 0.6667, 0.4765], ["N", 0.3333, 1.0, 0.4765], ["N", 0.1667, 0.1667, 0.4765], ["N", 0.3333, 0.5, 0.4765], ["N", 0.5, 0.8333, 0.4765], ["N", 0.5, 0.3333, 0.4765], ["N", 0.6667, 0.6667, 0.4765], ["N", 0.8333, 1.0, 0.4765], ["N", 0.6667, 0.1667, 0.4765], ["N", 0.8333, 0.5, 0.4765], ["N", 0.0, 0.8333, 0.4765], ["N", 1.0, 0.3333, 0.4765], ["Ga", 0.1667, 0.6667, 0.4345], ["Ga", 0.3333, 1.0, 0.4345], ["Ga", 0.1667, 0.1667, 0.4345], ["Ga", 0.3333, 0.5, 0.4345], ["Ga", 0.5, 0.8333, 0.4345], ["Ga", 0.5, 0.3333, 0.4345], ["Ga", 0.6667, 0.6667, 0.4345], ["Ga", 0.8333, 1.0, 0.4345], ["Ga", 0.6667, 0.1667, 0.4345], ["Ga", 0.8333, 0.5, 0.4345], ["Ga", 0.0, 0.8333, 0.4345], ["Ga", 1.0, 0.3333, 0.4345], ["N", 0.0, 0.5, 0.4208], ["N", 0.1667, 0.8333, 0.4208], ["N", 0.0, 0.0, 0.4208], ["N", 0.1667, 0.3333, 0.4208], ["N", 0.3333, 0.6667, 0.4208], ["N", 0.3333, 0.1667, 0.4208], ["N", 0.5, 0.5, 0.4208], ["N", 0.6667, 0.8333, 0.4208], ["N", 0.5, 0.0, 0.4208], ["N", 0.6667, 0.3333, 0.4208], ["N", 0.8333, 0.6667, 0.4208], ["N", 0.8333, 0.1667, 0.4208], ["Ga", 0.0, 0.5, 0.3788], ["Ga", 0.1667, 0.8333, 0.3788], ["Ga", 0.0, 0.0, 0.3788], ["Ga", 0.1667, 0.3333, 0.3788], ["Ga", 0.3333, 0.6667, 0.3788], ["Ga", 0.3333, 0.1667, 0.3788], ["Ga", 0.5, 0.5, 0.3788], ["Ga", 0.6667, 0.8333, 0.3788], ["Ga", 0.5, 0.0, 0.3788], ["Ga", 0.6667, 0.3333, 0.3788], ["Ga", 0.8333, 0.6667, 0.3788], ["Ga", 0.8333, 0.1667, 0.3788], ["N", 0.1667, 0.6667, 0.3651], ["N", 0.3333, 1.0, 0.3651], ["N", 0.1667, 0.1667, 0.3651], ["N", 0.3333, 0.5, 0.3651], ["N", 0.5, 0.8333, 0.3651], ["N", 0.5, 0.3333, 0.3651], ["N", 0.6667, 0.6667, 0.3651], ["N", 0.8333, 1.0, 0.3651], ["N", 0.6667, 0.1667, 0.3651], ["N", 0.8333, 0.5, 0.3651], ["N", 0.0, 0.8333, 0.3651], ["N", 1.0, 0.3333, 0.3651], ["H", 0.3333, 1.0, 0.3432], ["H", 0.1667, 0.1667, 0.3432], ["H", 0.3333, 0.5, 0.3432], ["H", 0.5, 0.8333, 0.3432], ["H", 0.6667, 0.6667, 0.3432], ["H", 0.6667, 0.1667, 0.3432], ["H", 0.8333, 0.5, 0.3432], ["H", 0.0, 0.8333, 0.3432], ["H", 1.0, 0.3333, 0.3432], ["Ga", 0.9962, 0.4979, 0.0003], ["Ga", 0.163, 0.8293, 0.0005], ["Ga", 0.9961, 0.9964, 0.0003], ["Ga", 0.1643, 0.332, 0.001], ["Ga", 0.332, 0.6682, 0.9991], ["Ga", 0.3295, 0.161, 0.0016], ["Ga", 0.4971, 0.4975, 0.0014], ["Ga", 0.6624, 0.8313, 1.0], ["Ga", 0.4996, 0.9984, 0.9993], ["Ga", 0.6657, 0.3302, 1.0], ["Ga", 0.8312, 0.6623, 0.9997], ["Ga", 0.8295, 0.163, 0.0], ["N", 0.1637, 0.6638, 0.0137], ["N", 0.3319, 0.9955, 0.0137], ["N", 0.1631, 0.164, 0.0142], ["N", 0.3307, 0.5006, 0.0137], ["N", 0.4982, 0.8324, 0.0139], ["N", 0.4976, 0.3292, 0.0136], ["N", 0.6649, 0.6656, 0.0135], ["N", 0.8305, 0.9972, 0.0135], ["N", 0.6648, 0.1639, 0.014], ["N", 0.8305, 0.4968, 0.0143], ["N", 0.9966, 0.8303, 0.0139], ["N", 0.9965, 0.3306, 0.0135], ["Ga", 0.1665, 0.6663, 0.0555], ["Ga", 0.3336, 0.9991, 0.0556], ["Ga", 0.166, 0.1663, 0.0559], ["Ga", 0.333, 0.5008, 0.0556], ["Ga", 0.4998, 0.8334, 0.0555], ["Ga", 0.5002, 0.3328, 0.0557], ["Ga", 0.667, 0.6671, 0.0555], ["Ga", 0.8329, 0.9996, 0.0555], ["Ga", 0.6663, 0.1662, 0.0556], ["Ga", 0.833, 0.4997, 0.0557], ["Ga", 0.9994, 0.8327, 0.0556], ["Ga", 0.9993, 0.3331, 0.0555], ["N", 0.0, 0.5, 0.0694], ["N", 0.1667, 0.8333, 0.0694], ["N", 0.0, 0.0, 0.0694], ["N", 0.1667, 0.3333, 0.0694], ["N", 0.3333, 0.6667, 0.0694], ["N", 0.3333, 0.1667, 0.0694], ["N", 0.5, 0.5, 0.0694], ["N", 0.6667, 0.8333, 0.0694], ["N", 0.5, 0.0, 0.0694], ["N", 0.6667, 0.3333, 0.0694], ["N", 0.8333, 0.6667, 0.0694], ["N", 0.8333, 0.1667, 0.0694], ["Ga", 0.0, 0.5, 0.1114], ["Ga", 0.1667, 0.8333, 0.1114], ["Ga", 0.0, 0.0, 0.1114], ["Ga", 0.1667, 0.3333, 0.1114], ["Ga", 0.3333, 0.6667, 0.1114], ["Ga", 0.3333, 0.1667, 0.1114], ["Ga", 0.5, 0.5, 0.1114], ["Ga", 0.6667, 0.8333, 0.1114], ["Ga", 0.5, 0.0, 0.1114], ["Ga", 0.6667, 0.3333, 0.1114], ["Ga", 0.8333, 0.6667, 0.1114], ["Ga", 0.8333, 0.1667, 0.1114], ["N", 0.1667, 0.6667, 0.1251], ["N", 0.3333, 1.0, 0.1251], ["N", 0.1667, 0.1667, 0.1251], ["N", 0.3333, 0.5, 0.1251], ["N", 0.5, 0.8333, 0.1251], ["N", 0.5, 0.3333, 0.1251], ["N", 0.6667, 0.6667, 0.1251], ["N", 0.8333, 1.0, 0.1251], ["N", 0.6667, 0.1667, 0.1251], ["N", 0.8333, 0.5, 0.1251], ["N", 0.0, 0.8333, 0.1251], ["N", 1.0, 0.3333, 0.1251], ["Ga", 0.1667, 0.6667, 0.1671], ["Ga", 0.3333, 1.0, 0.1671], ["Ga", 0.1667, 0.1667, 0.1671], ["Ga", 0.3333, 0.5, 0.1671], ["Ga", 0.5, 0.8333, 0.1671], ["Ga", 0.5, 0.3333, 0.1671], ["Ga", 0.6667, 0.6667, 0.1671], ["Ga", 0.8333, 1.0, 0.1671], ["Ga", 0.6667, 0.1667, 0.1671], ["Ga", 0.8333, 0.5, 0.1671], ["Ga", 0.0, 0.8333, 0.1671], ["Ga", 1.0, 0.3333, 0.1671], ["N", 0.0, 0.5, 0.1808], ["N", 0.1667, 0.8333, 0.1808], ["N", 0.0, 0.0, 0.1808], ["N", 0.1667, 0.3333, 0.1808], ["N", 0.3333, 0.6667, 0.1808], ["N", 0.3333, 0.1667, 0.1808], ["N", 0.5, 0.5, 0.1808], ["N", 0.6667, 0.8333, 0.1808], ["N", 0.5, 0.0, 0.1808], ["N", 0.6667, 0.3333, 0.1808], ["N", 0.8333, 0.6667, 0.1808], ["N", 0.8333, 0.1667, 0.1808], ["Ga", 0.0, 0.5, 0.2227], ["Ga", 0.1667, 0.8333, 0.2227], ["Ga", 0.0, 0.0, 0.2227], ["Ga", 0.1667, 0.3333, 0.2227], ["Ga", 0.3333, 0.6667, 0.2227], ["Ga", 0.3333, 0.1667, 0.2227], ["Ga", 0.5, 0.5, 0.2227], ["Ga", 0.6667, 0.8333, 0.2227], ["Ga", 0.5, 0.0, 0.2227], ["Ga", 0.6667, 0.3333, 0.2227], ["Ga", 0.8333, 0.6667, 0.2227], ["Ga", 0.8333, 0.1667, 0.2227], ["N", 0.1667, 0.6667, 0.2365], ["N", 0.3333, 1.0, 0.2365], ["N", 0.1667, 0.1667, 0.2365], ["N", 0.3333, 0.5, 0.2365], ["N", 0.5, 0.8333, 0.2365], ["N", 0.5, 0.3333, 0.2365], ["N", 0.6667, 0.6667, 0.2365], ["N", 0.8333, 1.0, 0.2365], ["N", 0.6667, 0.1667, 0.2365], ["N", 0.8333, 0.5, 0.2365], ["N", 0.0, 0.8333, 0.2365], ["N", 1.0, 0.3333, 0.2365], ["H", 0.3333, 1.0, 0.2583], ["H", 0.1667, 0.1667, 0.2583], ["H", 0.3333, 0.5, 0.2583], ["H", 0.5, 0.8333, 0.2583], ["H", 0.6667, 0.6667, 0.2583], ["H", 0.6667, 0.1667, 0.2583], ["H", 0.8333, 0.5, 0.2583], ["H", 0.0, 0.8333, 0.2583], ["H", 1.0, 0.3333, 0.2583], ["In", 0.8368, 0.3197, 0.6643], ["In", 0.9959, 0.5441, 0.7183], ["Ga", 0.9361, 0.2428, 0.8331], ["O", 0.4988, 0.2591, 0.7456], ["O", 0.1825, 0.3487, 0.6414], ["O", 0.0194, 0.3789, 0.6954], ["O", 0.811, 0.4643, 0.6942], ["O", 0.5153, 0.3207, 0.8415], ["O", 0.6957, 0.7552, 0.8055], ["O", 0.9691, 0.6127, 0.9099], ["O", 0.1355, 0.4963, 0.9105], ["O", 0.5296, 0.5394, 0.6407], ["O", 0.1696, 0.6767, 0.6917], ["Ga", 0.0034, 0.8234, 0.6561], ["Ga", 0.0058, 0.8517, 0.7296], ["Ga", 0.3502, 0.0058, 0.8978], ["In", 0.1732, 0.7395, 0.7788], ["O", 0.4948, 0.8594, 0.7924], ["O", 0.0797, 0.2828, 0.803], ["O", 0.2519, 0.2909, 0.7054], ["In", 0.8473, 0.6711, 0.8835], ["O", 0.9606, 0.8155, 0.6927], ["In", 0.6773, 0.3021, 0.7245], ["In", 0.3946, 0.855, 0.8307], ["In", 0.1584, 0.6774, 0.9347], ["O", 0.8101, 0.6323, 0.961], ["O", 0.1976, 0.0237, 0.9077], ["O", 0.4139, 0.0147, 0.8602], ["In", 0.6087, 0.7677, 0.8776], ["O", 0.6537, 0.4803, 0.7928], ["O", 0.978, 0.8572, 0.8642], ["O", 0.4863, 0.4868, 0.962], ["O", 0.5521, 0.7956, 0.736], ["O", 0.6628, 0.3315, 0.6418], ["Ga", 0.8228, 0.486, 0.9397], ["In", 0.5172, 0.705, 0.6628], ["In", 0.3423, 0.0621, 0.7328], ["O", 0.9988, 0.9835, 0.6405], ["O", 0.6538, 0.8278, 0.9597], ["O", 0.4798, 0.682, 0.9136], ["O", 0.2782, 0.9423, 0.8086], ["In", 0.6455, 0.6468, 0.9385], ["O", 0.3332, 0.7024, 0.9604], ["O", 0.992, 0.9848, 0.9602], ["O", 0.3995, 0.4986, 0.7979], ["O", 0.8404, 0.1553, 0.6416], ["In", 0.5531, 0.364, 0.8849], ["O", 0.307, 0.8711, 0.7456], ["O", 0.6512, 0.1717, 0.688], ["O", 0.4599, 0.86, 0.6871], ["O", 0.9918, 0.4983, 0.9603], ["Ga", 0.6126, 0.0023, 0.7068], ["In", 0.5556, 0.5448, 0.8271], ["O", 0.784, 0.0812, 0.7884], ["O", 0.8964, 0.062, 0.8437], ["O", 0.2462, 0.6056, 0.7589], ["O", 0.1686, 0.8413, 0.6417], ["O", 0.787, 0.2441, 0.8555], ["O", 0.5222, 0.0072, 0.9599], ["O", 0.4823, 0.5059, 0.745], ["O", 0.6077, 0.0841, 0.7414], ["O", 0.7414, 0.9485, 0.6966], ["In", 0.9424, 0.4379, 0.8796], ["O", 0.0797, 0.3873, 0.8565], ["O", 0.339, 0.6929, 0.6404], ["O", 0.5593, 0.1513, 0.8056], ["O", 0.1417, 0.0215, 0.7434], ["O", 0.6418, 0.604, 0.8665], ["In", 0.8277, 0.6928, 0.7814], ["In", 0.0613, 0.0703, 0.8749], ["In", 0.0014, 0.3185, 0.9363], ["In", 0.6269, 0.0791, 0.8747], ["O", 0.3036, 0.142, 0.9619], ["O", 0.8277, 0.1546, 0.9597], ["Ga", 0.3292, 0.8855, 0.6647], ["In", 0.4639, 0.6732, 0.772], ["In", 0.1945, 0.1898, 0.6642], ["O", 0.3632, 0.3593, 0.8994], ["O", 0.8966, 0.3544, 0.8061], ["O", 0.6505, 0.999, 0.9145], ["Ga", 0.3801, 0.1391, 0.8218], ["O", 0.6894, 0.5029, 0.9145], ["O", 0.8143, 0.4966, 0.8577], ["O", 0.5194, 0.3512, 0.6889], ["O", 0.3378, 0.8442, 0.9125], ["O", 0.695, 0.8587, 0.6411], ["O", 0.3952, 0.5873, 0.8515], ["Ga", 0.0689, 0.2557, 0.712], ["O", 0.2225, 0.6691, 0.8184], ["O", 0.2099, 0.1024, 0.8432], ["Ga", 0.1472, 0.9838, 0.9455], ["In", 0.3342, 0.7213, 0.7207], ["O", 0.6268, 0.6405, 0.6936], ["Ga", 0.4762, 0.3775, 0.771], ["Ga", 0.849, 0.01, 0.6614], ["O", 0.3335, 0.2233, 0.7901], ["In", 0.3036, 0.5095, 0.8899], ["O", 0.7766, 0.8066, 0.9075], ["Ga", 0.9203, 0.274, 0.7728], ["Ga", 0.4335, 0.4512, 0.7067], ["In", 0.1235, 0.1452, 0.7776], ["Ga", 0.6992, 0.7883, 0.7187], ["O", 0.0211, 0.2181, 0.7493], ["O", 0.3458, 0.0405, 0.6879], ["O", 0.3569, 0.565, 0.6926], ["O", 0.164, 0.3305, 0.9612], ["O", 0.9906, 0.7042, 0.8043], ["In", 0.3255, 0.317, 0.9419], ["O", 0.0046, 0.1141, 0.6856], ["O", 0.9959, 0.1475, 0.909], ["In", 0.1787, 0.5171, 0.6643], ["O", 0.5303, 0.1706, 0.9061], ["In", 0.719, 0.3535, 0.8217], ["In", 0.6862, 0.5218, 0.6661], ["In", 0.0824, 0.894, 0.8258], ["Ga", 0.6601, 0.1658, 0.9386], ["Ga", 0.8128, 0.9518, 0.8103], ["O", 0.4737, 0.0226, 0.6411], ["O", 0.1488, 0.832, 0.9608], ["O", 0.8515, 0.6699, 0.64], ["Ga", 0.5982, 0.0405, 0.7801], ["O", 0.6822, 0.3218, 0.9607], ["O", 0.8243, 0.3206, 0.9168], ["In", 0.2207, 0.4832, 0.82], ["O", 0.9982, 0.4828, 0.6407], ["O", 0.5865, 0.9005, 0.8516], ["O", 0.0023, 0.6951, 0.7469], ["O", 0.8677, 0.3704, 0.7467], ["O", 0.8276, 0.8017, 0.7447], ["In", 0.8305, 0.9868, 0.9336], ["Ga", 0.4931, 0.1868, 0.664], ["O", 0.348, 0.1882, 0.6405], ["O", 0.9733, 0.9547, 0.796], ["Ga", 0.4824, 0.8405, 0.937]]}, "definitions": "The barrier for holes is the channel's valence edge less the insulator's, and that for electrons is the insulator's conduction edge less the channel's. By our own rule, the glass's valence edge passes over one filled level for every 20 anions, which in oxides usually puts it 0.2 to 0.7 eV under the highest, and with nitrogen can put it further. Its conduction edge passes over up to as many empty levels that are spread over fewer than ten atoms.", "run_times": ["r²SCAN and HSE06 on the channel's crystal (4 atoms): 11 s on 16 vCPUs (Intel Xeon).", "melt, quench and vibrations of the glass with PET-MAD, 6 runs (120 atoms): 2,836 to 3,031 s each on 4 vCPUs (AMD EPYC).", "r²SCAN relaxation of the glass in the DFT code, 6 runs (120 atoms): 208 to 765 s each on 16 vCPUs (Intel Xeon).", "levels of the glass in the DFT code, once with HSE06 and twice with dielectric-dependent PBE0, 6 runs (120 atoms): 506 to 1,258 s each on 16 vCPUs (Intel Xeon).", "melt and quench of the insulator on the channel with PET-MAD, 10 runs (302 atoms): 1,080 to 1,969 s each on 16 vCPUs (AMD EPYC).", "r²SCAN relaxation of the stack in the DFT code, 10 runs (392 atoms): 511 to 1,556 s each on 16 vCPUs (Intel Xeon)."]}